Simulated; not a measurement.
{"formula": "LaYCu2O2Te2", "space_group": "P4mm", "property": "band gap under pressure", "method": {"name": "r²SCAN, from cells of slightly less and more volume with the shape and atoms relaxed, at 0 K", "program": "dft", "known_error": "In our tests of r²SCAN on nine mostly stiff crystals without moments, the gap's dE/d ln V was on average 1.0 eV from the measured one and its dE/dP 7 meV per GPa, though a soft crystal's error per GPa can be many times that."}, "notes": ["The slopes leave out spin–orbit coupling, which can change them.", "The remaining notes are on the crystal's structure and ground state.", "r²SCAN puts Cu's and Ag's filled d levels too high, so such a compound's gap is typically 0.6 to 1.1 eV too narrow, and can close.", "With spin–orbit coupling a gap in r²SCAN is usually too narrow, so it needn't be nearer the real one than the gap without."], "caution": "Some of these results are doubtful; see the notes after them.", "values": {"gap_slope_with_pressure_meV_per_GPa": 28.7, "gap_slope_with_log_volume_eV": -2.15, "least_direct_gap_slope_with_log_volume_eV": 0.6, "hydrostatic_bulk_modulus_GPa": 75.1}, "structure": {"cell": {"a": 4.079, "c": 9.401}, "sites": [["La", "1a", 0, 0, 0], ["Y", "1b", 0.5, 0.5, 0.24], ["Cu", "2c", 0.5, 0, 0.6211], ["O", "2c", 0.5, 0, 0.1323], ["Te", "1a", 0, 0, 0.4416], ["Te", "1b", 0.5, 0.5, 0.7997]], "relaxed_in": "r²SCAN", "starting_structure": "a calculated one from the Open Quantum Materials Database"}, "ground_state": {"method": "r²SCAN", "program": "dft", "energy_above_hull_meV_per_atom": 38, "band_gap_eV": 1.5, "band_gap_with_spin_orbit_eV": 1.31, "magnetic_order": "none"}, "notes_on_the_results": {"notes": ["With 2% less and more volume (steps of 0.02 in ln V), and the shape and atoms relaxed, the pressure changes by +1.57 and −1.44 GPa, which is a bulk modulus of 75.1 GPa. Each 1% of volume changes a by 0.24% and c by 0.52%.", "The r²SCAN gap changes by +42 meV when squeezed and by −44 meV when stretched, so dE/d ln V is −2.15 eV and dE/dP is 28.7 meV per GPa.", "The least direct gap changes by −16 meV when squeezed and by +8 meV when stretched, so its dE/d ln V is 0.60 eV and its dE/dP is −8.0 meV per GPa. The two sides differ, so that slope is rough.", "Its elastic constants didn't settle whether the structure is mechanically stable, and these results are for it with its symmetry kept.", "A slope of under 1 eV in the volume is within the method's error, so even its sign is unsure."]}, "run_times": {"this_property": ["r²SCAN relaxation in a fixed cell, 5 runs (8 atoms, 256 k-points): from 20 s (1 step) to 44 s (4 steps) on 4 vCPUs (AMD EPYC), summing to 2.5 min.", "r²SCAN single point with band energies, 3 runs (8 atoms, 64 k-points): from 11 s (bands at 24 k-points) to 16 s (bands at 54 k-points) on 4 vCPUs (AMD EPYC), summing to 42 s.", "Together these used 13 vCPU-minutes."]}}